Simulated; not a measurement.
{"formula": "Rb2NaNp3O12", "space_group": "R-3m", "property": "electric field gradients and quadrupole couplings", "method": {"name": "r²SCAN", "program": "dft", "known_error": "In our tests on 74 crystals, 83 quadrupole couplings of various elements lay typically 10% from the measured ones, and within 25% four times in five, though small ones can be far off."}, "notes": ["The gradients are for atoms at rest. Vzz is the tensor's principal value of largest size. A coupling is the size of eQVzz/h, for the isotope's tabulated quadrupole moment Q (Stone, IAEA, INDC(NDS)-0833, 2021). A site's number counts its element's sites in the structure's order. The gradients are calculated with harder PAW data than usual, which can change the gradients at elements other than Np by about a tenth.", "Spin–orbit coupling is left out, which can move the gradients at and beside Np. In our tests it moved some heavy elements' by next to nothing, and Bi's in Bi₂Se₃ by over half.", "The remaining notes are on the crystal's structure and ground state.", "Where empty 5f levels set the gap, that in r²SCAN can be far narrower than a hybrid functional's, and we haven't tested it against measurement.", "With spin–orbit coupling a gap in r²SCAN is usually too narrow, so it needn't be nearer the real one than the gap without."], "caution": "Some of these results are doubtful; see the notes after them.", "values": {"sites": {"Rb": {"Vzz_1e21_V_per_m2": 0.95, "asymmetry": 0.0, "isotope": "87Rb", "quadrupole_coupling_size_MHz": 3.08, "highest_NQR_line_MHz": 1.54}, "Na": {"Vzz_1e21_V_per_m2": 1.06, "asymmetry": 0.0, "isotope": "23Na", "quadrupole_coupling_size_MHz": 2.66, "highest_NQR_line_MHz": 1.33}, "Np": {"Vzz_1e21_V_per_m2": 110, "asymmetry": 0.26, "Vzz_axis": "towards a neighbouring O"}, "O1": {"Vzz_1e21_V_per_m2": -4.09, "asymmetry": 0.85, "isotope": "17O", "quadrupole_coupling_size_MHz": 2.53, "highest_NQR_line_MHz": 0.687}, "O2": {"Vzz_1e21_V_per_m2": 3.04, "asymmetry": 0.2, "isotope": "17O", "quadrupole_coupling_size_MHz": 1.88, "highest_NQR_line_MHz": 0.56}}}, "structure": {"cell": {"a": 8.028, "c": 17.417}, "sites": [["Rb", "6c", 0, 0, 0.3817], ["Na", "3a", 0, 0, 0], ["Np", "9d", 0.5, 0, 0.5], ["O", "18h", 0.1279, 0.8721, 0.1763], ["O", "18h", 0.1529, 0.8471, 0.9372]], "relaxed_in": "r²SCAN", "starting_structure": "a calculated one from the Alexandria database"}, "ground_state": {"method": "r²SCAN", "program": "dft", "energy_above_hull_meV_per_atom": 66, "magnetic_order": "none"}, "notes_on_the_results": {"notes": ["Where the asymmetry is near 1, Vzz's sign and axis say little."]}, "run_times": {"this_property": ["r²SCAN single point with electric field gradients (18 atoms, 5×5×5 k-mesh, 800 eV cutoff): 3.3 min on 4 vCPUs (Intel Xeon)."]}}